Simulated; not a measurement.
{"formula": "CoAs3", "space_group": "Im-3", "property": "the electronic and static permittivities, Born charges and optical vibrations at Γ", "method": {"name": "the dielectric response, starting from the crystal as relaxed in HSE06", "program": "our DFT code", "as_run": ["Our DFT code calculated the response to a field and the vibrations at Γ by perturbation theory in HSE06, for the relaxed crystal. The force constants come from a coarser k-mesh than usual, and are corrected by the change that r²SCAN shows between the two."], "in_general": "Perturbation theory gives the electronic permittivity and, except in most magnets, the Born charges. Where it can't take the ground state's functional, another stands in. Harmonic vibrations give the ions' part. Against measurements, r²SCAN's electronic permittivity was typically 5% off (HSE06's 2%), at worst 31% high or 66% low, and the top frequency 3%. Across 120 crystals, r²SCAN's static permittivity was typically 4% off below 20, and 21% above. Our DFT code gives the electrons' response and force constants. A repeat uses VASP. Our own scripts take slopes where runs give only forces or Berry phases, impose symmetry and sum rules, find the modes, and apply Gonze and Lee's formulas."}, "notes": ["Our DFT code calculated the response to a field and the vibrations at Γ by perturbation theory in HSE06, for the relaxed crystal. The force constants come from a coarser k-mesh than usual, and are corrected by the change that r²SCAN shows between the two."], "caution": "Some of these results are doubtful; see the notes after them.", "values": {"electronic_permittivity": null, "static_permittivity": null, "refractive_index": null, "birefringence": null, "lowest_optical_vibration_at_Γ_in_cm⁻¹": null, "highest_vibration_at_Γ_without_the_longitudinal_shift_in_cm⁻¹": null, "highest_vibration_at_Γ_with_the_longitudinal_shift_in_cm⁻¹": null}, "structure": {"cell": {"a": 8.169}, "sites": [["Co", "8c", 0.25, 0.25, 0.25], ["As", "24g", 0, 0.1502, 0.3432]], "relaxed_in": "HSE06", "starting_structure": "a measured one from the Crystallography Open Database"}, "notes_on_the_results": {"notes": ["This tool's values are printed only as calculated, and are too unsure to count as results. The response to a field didn't converge with the k-points of our usual mesh, and no finer one was run. Our DFT code puts the error of ε∞ at 4.4.", "Electronic permittivity ε∞, with the ions held: 17.93. Well below the gap and above the vibrations, the mean gives a refractive index of 4.234.", "Born charges in e, as means over directions: Co −4.28, As +1.43 (principal values +0.80, +1.34 and +2.14).", "Static permittivity, with the ions free and the cell held: 21.8. Of the 3.83 that the ions add to the mean, 1.35 comes from the vibration at 305 cm⁻¹ (kinetic energy 78% Co and 22% As), 1.20 from that at 170 cm⁻¹ (86% As and 14% Co) and 1.05 from that at 340 cm⁻¹ (74% Co and 26% As). The polar vibrations' mean frequency, weighted by what each adds and taken over inverse squares, is 235 cm⁻¹.", "Optical vibrations at Γ, without the longitudinal shift, run from 127 to 340 cm⁻¹, and number 45. The lowest one's kinetic energy is 98% As, and the highest one's 74% Co and 26% As. With the field that a long polar wave brings, the highest frequency in any direction is 353 cm⁻¹."], "on_the_method": {"caveats": ["This tool's values are printed only as calculated, and are too unsure to count as results."]}}, "run_times": {"this_calculation": ["Our DFT code, HSE06 DFPT Γ-point phonons with their ground state (16 atoms, 3×3×3 k-mesh): 8.2 min on 32 vCPUs (Intel Xeon).", "Our DFT code, r²SCAN DFPT Γ-point phonons with their ground state, 2 runs (16 atoms): 86 s (3×3×3 k-mesh) and 11 min (6×6×6 k-mesh) on 16 vCPUs (AMD EPYC).", "Our DFT code, HSE06 single point (16 atoms, 3×3×3 k-mesh): 52 s on 16 vCPUs (AMD EPYC).", "Our DFT code, HSE06 DFPT permittivity and Born charges with their ground state (16 atoms, 3×3×3 k-mesh, 8×8×8 k-mesh for the field's response in a reduced basis, 2×2×2 k-mesh for the exact exchange in that response): 13 min on 32 vCPUs (Intel Xeon).", "Together these used 15 vCPU-hours."]}}